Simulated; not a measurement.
{"title": "CH₃* + H* → CH₄(g), at two neighbouring top atoms (Si–CH₃ and Si–H) on otherwise H-covered 4H-SiC(0001)", "sort": "recombinative desorption", "process": "epitaxy on 4H-SiC from the vapour, or its doping, pretreatment or contamination", "equation": "CH₃* + H* → CH₄(g)", "surface": "H-covered 4H-SiC(0001): the face that ends in Si. Each dangling bond bears H, except at the reacting site. The site is two neighbouring top atoms (Si and Si), of which the first bears CH₃ and the second H. In the equation, * marks a group on the surface.", "series": [{"series": "recombinative desorption, as the crystal changes (reaction: CH₃* + H* → CH₄(g); face: (0001); cover of the other sites: H; site: two neighbouring top atoms)", "what_changes": "the crystal", "here": "4H-SiC, at two neighbouring top atoms (Si–CH₃ and Si–H)"}, {"series": "recombinative desorption, as the reaction changes (crystal: 4H-SiC; face: (0001); cover of the other sites: H; site: two neighbouring top atoms)", "what_changes": "the reaction", "here": "CH₃* + H* → CH₄(g), at two neighbouring top atoms (Si–CH₃ and Si–H)"}, {"series": "recombinative desorption, as the face changes (reaction: CH₃* + H* → CH₄(g); crystal: 4H-SiC; cover of the other sites: H)", "what_changes": "the face", "here": "(0001), at two neighbouring top atoms (Si–CH₃ and Si–H)"}], "method": {"slab": "The slab has 8 atomic layers, and was built at the bulk's r²SCAN+rVV10 lattice constants. Its lowest two layers are held, as is the underside's ending of H. The top's reconstruction and cover were chosen, and weren't tested against others. For this record DFT relaxed all but the 36 held atoms of the slab's 123 (Si₄₈C₄₉H₂₆), in a periodic cell of 10.65 by 10.65 Å at 120° (0.98 nm²) that is 25 Å high. Any DFT that went into making the slab beforehand, as for its lattice constants, was done in our DFT code, another plane-wave PAW code.", "dft": "Plane-wave PAW DFT in VASP 6.6.1, with a cutoff of 500 eV, a 2×2 mesh of k-points shifted from Γ by 0.5 and 0.5 of a step, Gaussian smearing of 0.02 eV and a dipole correction. Each gas is one molecule in a box, at the same cutoff. The PAW datasets are VASP's C_GW_new, H_GW and Si, whose projectors are applied in real space on slabs. Structures were converged on r²SCAN+rVV10's own forces, to 0.03 eV/Å unless a doubt says otherwise, by our optimiser, in which a learned potential only chooses the next point. Each energy is then a single point from a fresh start, with its total moment held at a whole number. Where a closed shell on a slab had orbitals that polarise easily, or a narrow gap, a start with opposed moments was tried too, and a triplet if that won, if the gap was narrow or, in r²SCAN+rVV10, if one atom had filled and empty levels close together. A molecule with a small gap was tried at other total moments. Other methods began from r²SCAN+rVV10's moments, and on a slab kept an open shell's total. The lowest state is given, and that search can miss a lower one. The values in HSE06-D3(BJ), rev-vdW-DF2 and RPBE are such single points on r²SCAN+rVV10's structures, and not those methods' own minima or saddles. RPBE has no dispersion term, so can put a state that dispersion binds, as it does a large adsorbed molecule, far too high. Short launches in RPBE start each run, seed its spins, and print the charges of r²SCAN+rVV10's orbitals, which they then hold still. Their energies and forces, of which VASP can warn, aren't used.", "search": "Paths were searched with the potential PET-MAD (PET-MAD-S 1.6, learned from r²SCAN without spin), with D3(BJ) added. From 1 choice of reacting atoms it relaxed 95 poses with the bonds half made, tried to climb from 1 of them to saddles, and drove the bonds from 10 other starts, and found 11 paths, repeats included. One of the lowest paths was then tried in DFT. Each saddle has a negative curvature in DFT, and was followed down on both sides. A lower path, or another reaction altogether, may exist.", "zero_point_terms": "They are harmonic, from the vibrations of 12 atoms at and around the reacting bonds, with all the others held. Each is for r²SCAN+rVV10's own states, and needn't suit a method whose value is between others. DFT's are from central differences of 0.03 Å, which soften the turning of an X–H, so that a free H₂'s or HF's reads up to about 200i cm⁻¹. "}, "known_errors": ["This sort of step missed our check against measurements. Against 6 measured barriers to the desorption of H₂ from Si, Ge and diamond, and of HCl and HBr from Ge, with zero-point terms added and the lowest of our mechanisms for each, r²SCAN+rVV10 was off by 0.33 eV on average (15% of their mean size), and too high in 4. On the same structures the error was 0.34 eV (15%) in HSE06-D3(BJ), 0.43 eV (19%) in rev-vdW-DF2, 0.49 eV (21%) in RPBE. Of 8 differences over 0.3 eV between those cases, r²SCAN+rVV10 had the right sign in 8, and was off by 0.63 eV (39%) on average. Most of the references rest on desorption peaks with an assumed prefactor, and are uncertain by about 15%. The largest misses, on diamond, are each for one mechanism. These checks, and any counts of repeated searches, are from calculations in our DFT code, another code. On our DFT code's structures for 81 cases, VASP's barriers and energies differed from that code's by a mean 0.016 eV in r²SCAN+rVV10 (1.4% of their mean size), by 0.009 eV or less in HSE06-D3(BJ) and RPBE (under 1%), and by 0.031 eV in rev-vdW-DF2 (3%). In the 38 quickest of 64 cases that were repeated whole, r²SCAN+rVV10's values differed by a median 0.013 eV (1%). But three of those searches ended with another path or site, and had values up to fourfold, or 1.5 eV, apart.", "In 94 random steps of this kind, a second search with two to four times the tries found a path more than 0.1 eV lower, or one with no barrier, in 6, where barriers averaged 1.0 eV. Six slower ones hadn't ended, and neither search can find a mechanism that wasn't among its routes.", "In our DFT code, a finer k-mesh moved barriers and reaction energies by under 0.01 eV on average (under 1%), and by 0.17 eV at most.", "Energies are electronic ones, extrapolated to no smearing, with no zero-point, thermal or entropy terms and no spin–orbit coupling. They hold for this slab and coverage, and the slab's size wasn't varied for this case."], "doubts": ["Some of these results are doubtful; see the notes after them."], "reacting_bonds": {"site_and_mechanism": "the two groups join and leave", "bonds_to_form": ["C120–H119"], "bonds_to_break": ["Si5–C120", "Si1–H119"]}, "outcome": "One saddle was found on the path.", "values": [{"quantity": "barrier", "definition": "The energy of the saddle less that of the surface before the step.", "eV": {"r²SCAN+rVV10": 3.43, "HSE06-D3(BJ)": 3.48, "rev-vdW-DF2": 3.18, "RPBE": 3.19}, "agreement": "The slab's 3 methods with dispersion span 0.30 eV, or 9% of r²SCAN+rVV10's value.", "zero_point_term_to_add_eV": {"r²SCAN+rVV10": -0.09}}, {"quantity": "reverse barrier", "definition": "The energy of the saddle less that of the path's end.", "eV": {"r²SCAN+rVV10": 0.11, "HSE06-D3(BJ)": 0.11, "rev-vdW-DF2": 0.16, "RPBE": 0.27}, "agreement": "The slab's 3 methods with dispersion span 0.05 eV, or 45% of r²SCAN+rVV10's value.", "zero_point_term_to_add_eV": {"r²SCAN+rVV10": -0.07}}, {"quantity": "reaction energy", "definition": "The energy of the products apart less that of the surface before the step. It's negative where the step releases energy. The surface after is the lowest of 2 relaxed forms.", "eV": {"r²SCAN+rVV10": 3.02, "HSE06-D3(BJ)": 3.19, "rev-vdW-DF2": 2.99, "RPBE": 2.34}, "agreement": "The slab's 3 methods with dispersion agree on the sign, and span 0.20 eV, or 7% of r²SCAN+rVV10's value. RPBE, without dispersion, has the same sign as r²SCAN+rVV10.", "zero_point_term_to_add_eV": {"r²SCAN+rVV10": -0.04}}, {"quantity": "reaction energy before anything leaves", "definition": "The energy of the path's end less that of the surface before the step.", "eV": {"r²SCAN+rVV10": 3.32, "HSE06-D3(BJ)": 3.38, "rev-vdW-DF2": 3.01, "RPBE": 2.92}, "agreement": "The slab's 3 methods with dispersion agree on the sign, and span 0.37 eV, or 11% of r²SCAN+rVV10's value. RPBE, without dispersion, has the same sign as r²SCAN+rVV10.", "zero_point_term_to_add_eV": {"r²SCAN+rVV10": -0.03}}, {"quantity": "desorption energy of what leaves", "definition": "The energy of the products apart less that of the path's end. It includes the surface's relaxation afterwards, and no barrier to it was searched for.", "eV": {"r²SCAN+rVV10": -0.3, "HSE06-D3(BJ)": -0.18, "rev-vdW-DF2": -0.02, "RPBE": -0.58}, "agreement": "The slab's 3 methods with dispersion agree on the sign, and span 0.28 eV, or 93% of r²SCAN+rVV10's value. RPBE, without dispersion, has the same sign as r²SCAN+rVV10.", "zero_point_term_to_add_eV": {"r²SCAN+rVV10": -0.01}}], "rate_constants": {"about": "log₁₀ of rates in s⁻¹ over one saddle at one site, by harmonic transition-state theory. Each takes its method's energies, and r²SCAN+rVV10's quantum vibrations of the atoms that the zero-point terms cover, with those under 50 cm⁻¹ raised to that. The spread is that of the methods with dispersion. It isn't the whole error, since tunnelling, other paths, anharmonic motion and the other atoms' entropy are left out. None is given where a barrier is too low for the theory, or from a molecule that the method binds by under 3kT. They haven't been checked against measurements, and aren't rates of growth or etching.", "tables": [{"of": "From the surface before the step over the saddle.", "rates": [{"celsius": 1100, "log10_per_second": {"r²SCAN+rVV10": 1.3, "HSE06-D3(BJ)": 1.1, "rev-vdW-DF2": 2.2, "RPBE": 2.1}, "spread_in_decades": 1.1}, {"celsius": 1350, "log10_per_second": {"r²SCAN+rVV10": 3.2, "HSE06-D3(BJ)": 3.0, "rev-vdW-DF2": 4.0, "RPBE": 3.9}, "spread_in_decades": 1.0}, {"celsius": 1600, "log10_per_second": {"r²SCAN+rVV10": 4.6, "HSE06-D3(BJ)": 4.5, "rev-vdW-DF2": 5.3, "RPBE": 5.2}, "spread_in_decades": 0.8}]}]}, "notes": ["HSE06-D3(BJ)'s exact exchange is on VASP's coarser grid (PRECFOCK = Fast). "], "states": {"about": "All of these are r²SCAN+rVV10's, unless a key names another method. An atom's number is its place in the cell, and a bonded neighbour is any atom within about 1.3 times the sum of the covalent radii, which at a saddle can be a mere contact. Energies count from the surface before the step, with any arriving gas far away. An imaginary wavenumber is from DFT's curvature along a direction that the optimiser's model gave, so its size is roughly a lower limit. Stiff vibrations are the harmonic ones above 1300 cm⁻¹, of the atoms around the reacting bonds alone. An atom's moment is that within its Voronoi cell. A slab's gap and edges are those of the whole thin slab at its k-points, surface states and underside included, so they aren't the material's own. Those points omit Γ, so they can overstate even the slab's gap, and serve only to compare states. Where a molecule has no bound empty level, its LUMO is a state of its box. The dipole is the whole cell's, and is positive where its positive end is on top. Bader's charges are from VASP's smooth valence density, in basins that critic2 found, and in tests lay up to 0.23 e from those of our DFT code (about 6% of Si's, and 10% of H's). ", "in_order": [{"state": "the surface before the step", "is": "a minimum", "energy_eV": 0.0, "lengths_Å": {"C120–H119": 3.15, "Si5–C120": 1.87, "Si1–H119": 1.49}, "stiff_vibrations_per_cm": [1432, 1435, 2173, 3031, 3113, 3115], "bonded_neighbours_Å": {"Si1": "H119 1.49, C23 1.88, C15 1.88, C13 1.88", "Si5": "C120 1.87, C18 1.89, C19 1.89, C15 1.89", "H119": "Si1 1.49", "C120": "H122 1.09, H123 1.09, H121 1.09, Si5 1.87"}, "bader_charges_e": {"Si1": 2.72, "Si5": 2.77, "H119": -0.66, "C120": -0.66}, "gap_eV": {"r²SCAN+rVV10": 3.15, "HSE06-D3(BJ)": 3.76}, "band_edges_from_the_vacuum_eV": {"r²SCAN+rVV10": {"highest_filled": -5.99, "lowest_empty": -2.84}, "HSE06-D3(BJ)": {"highest_filled": -6.37, "lowest_empty": -2.62}}, "dipole_e_Å": -0.88}, {"state": "the path's start", "is": "a minimum", "energy_eV": 0.0, "lengths_Å": {"C120–H119": 3.13, "Si5–C120": 1.87, "Si1–H119": 1.49}}, {"state": "the saddle", "is": "a saddle", "energy_eV": 3.43, "lengths_Å": {"C120–H119": 1.23, "Si5–C120": 2.21, "Si1–H119": 2.15}, "angles_deg": {"Si5–C120–H119": 71, "Si1–H119–C120": 164}, "imaginary_wavenumber_per_cm": 440, "stiff_vibrations_per_cm": [1339, 1419, 1463, 1701, 2889, 3032, 3157], "bonded_neighbours_Å": {"Si1": "C15 1.94, C13 1.94, C23 1.95", "Si5": "C15 1.82, C18 1.85, C19 1.85, C120 2.21", "H119": "C120 1.23", "C120": "H122 1.09, H123 1.10, H121 1.11, H119 1.23, Si5 2.21"}, "bader_charges_e": {"Si1": 1.63, "Si5": 2.66, "H119": 0.13, "C120": -0.52}, "gap_eV": {"r²SCAN+rVV10": 1.83, "HSE06-D3(BJ)": 2.28}, "dipole_e_Å": -0.75}, {"state": "the path's end", "is": "a minimum", "energy_eV": 3.32, "lengths_Å": {"C120–H119": 1.11, "Si5–C120": 2.77, "Si1–H119": 2.66}, "stiff_vibrations_per_cm": [1341, 1513, 1529, 2850, 3041, 3095, 3159], "bonded_neighbours_Å": {"Si1": "C23 1.94, C13 1.96, C15 1.97", "Si5": "C15 1.79, C19 1.82, C18 1.82", "H119": "C120 1.11", "C120": "H122 1.09, H123 1.09, H121 1.09, H119 1.11"}, "bader_charges_e": {"Si1": 1.55, "Si5": 2.57, "H119": 0.04, "C120": -0.15}, "gap_eV": {"r²SCAN+rVV10": 0.96, "HSE06-D3(BJ)": 1.38}, "dipole_e_Å": -0.87}, {"state": "the surface after the step", "is": "a minimum", "bonded_neighbours_Å": {"Si1": "C15 1.88, C23 1.88, C13 1.88", "Si5": "C19 1.88, C15 1.88, C18 1.88"}, "bader_charges_e": {"Si1": 2.06, "Si5": 2.06}, "moments_muB": {"cell": 2.0, "Si1": 0.65, "Si5": 0.65}, "gap_eV": {"r²SCAN+rVV10": 1.65, "HSE06-D3(BJ)": 2.11}, "band_edges_from_the_vacuum_eV": {"r²SCAN+rVV10": {"highest_filled": -5.28, "lowest_empty": -3.62}, "HSE06-D3(BJ)": {"highest_filled": -5.53, "lowest_empty": -3.42}}, "dipole_e_Å": -1.0}, {"state": "the leaving gas", "is": "a molecule of CH₄", "lengths_Å": {"C120–H119": 1.09}, "bonded_neighbours_Å": {"H119": "C120 1.09", "C120": "H121 1.09, H119 1.09, H123 1.09, H122 1.09"}, "bader_charges_e": {"H119": 0.01, "C120": 0.02}, "homo_lumo_gap_eV": {"r²SCAN+rVV10": 9.67, "HSE06-D3(BJ)": 10.15}}]}, "structures": {"about": "Positions in Å of the reacting groups and the atoms that hold them, with the vacuum along +z. The slab is periodic in its plane, so two bonded atoms may be printed a cell apart. The minima and saddles are r²SCAN+rVV10's.", "the path's start": "Si1 1.77 0.00 15.24; Si5 1.78 3.08 15.30; C13 3.55 0.00 14.63; C15 0.89 1.54 14.64; C18 3.55 3.07 14.64; C19 0.89 4.61 14.64; C23 0.89 -1.54 14.62; H119 1.78 -0.03 16.73; C120 1.77 3.07 17.17; H121 2.04 4.05 17.57; H122 0.79 2.81 17.56; H123 2.49 2.35 17.56", "the saddle": "Si1 1.78 0.04 15.41; Si5 1.76 3.03 15.11; C13 3.56 0.00 14.62; C15 0.87 1.54 14.58; C18 3.55 3.07 14.65; C19 0.89 4.61 14.66; C23 0.89 -1.53 14.65; H119 1.88 1.69 16.78; C120 1.79 2.80 17.31; H121 2.16 3.82 17.10; H122 0.78 2.88 17.69; H123 2.48 2.51 18.11", "the path's end": "Si1 1.77 -0.04 15.46; Si5 1.76 3.06 14.97; C13 3.55 -0.01 14.63; C15 0.89 1.53 14.65; C18 3.56 3.07 14.64; C19 0.88 4.63 14.65; C23 0.89 -1.55 14.61; H119 1.77 1.99 17.18; C120 1.79 2.94 17.74; H121 2.41 3.73 17.31; H122 0.78 3.31 17.91; H123 2.25 2.69 18.70"}, "notes_on_the_results": {"doubts": ["The products apart lie below the path's end, so the surface or the molecule has rearranged, and the desorption energy is no plain binding energy.", "The total spin changes between the path's end and the products apart. The crossing between the spin states wasn't calculated, and may lie higher or slow the step."]}, "run_times": ["relaxations with the learned potential PET-MAD and D3(BJ) (123 atoms): 29 s on 8 vCPUs (AMD EPYC).", "search for the step's paths with the learned potential PET-MAD and D3(BJ) (123 atoms): 3,201 s on 16 vCPUs (AMD EPYC).", "r²SCAN+rVV10 relaxation in VASP, with the learned potential PET-MAD choosing the steps, 5 runs (118 to 123 atoms): 613 to 2,010 s each on 32 vCPUs (AMD EPYC, Intel Xeon).", "r²SCAN+rVV10 single point in VASP, after a rough start in RPBE, 9 runs (118 to 123 atoms): 281 to 3,048 s each on 32 vCPUs (AMD EPYC, Intel Xeon).", "r²SCAN+rVV10 search for saddles and their ends in VASP, with the learned potential PET-MAD choosing the steps (123 atoms): 4,040 s on 32 vCPUs (AMD EPYC).", "r²SCAN+rVV10 relaxation of a molecule in VASP, with the learned potential PET-MAD choosing the steps (5 atoms): 108 s on 8 vCPUs (AMD EPYC).", "r²SCAN+rVV10 single point of a molecule in VASP, after a rough start in RPBE (5 atoms): 103 s on 8 vCPUs (Intel Xeon).", "rev-vdW-DF2 single point of a molecule in VASP, after a rough start in RPBE (5 atoms): 56 s on 8 vCPUs (Intel Xeon).", "RPBE single point of a molecule in VASP, after a rough start in RPBE (5 atoms): 41 s on 8 vCPUs (Intel Xeon).", "HSE06-D3(BJ) single point of a molecule in VASP, after a rough start in RPBE (5 atoms): 58 s on 8 vCPUs (Intel Xeon).", "rev-vdW-DF2 single point in VASP, after a rough start in RPBE, 3 runs (123 atoms): 395 to 793 s each on 16 vCPUs (AMD EPYC).", "RPBE single point in VASP, after a rough start in RPBE, 3 runs (123 atoms): 258 to 684 s each on 16 vCPUs (AMD EPYC).", "HSE06-D3(BJ) single point in VASP, after a rough start in RPBE, 4 runs (118 to 123 atoms): 1,841 to 4,439 s each on 32 vCPUs (AMD EPYC).", "rev-vdW-DF2 single point in VASP, after a rough start in RPBE (118 atoms): 331 s on 32 vCPUs (AMD EPYC).", "RPBE single point in VASP, after a rough start in RPBE (118 atoms): 209 s on 32 vCPUs (AMD EPYC).", "r²SCAN+rVV10 force constants by finite differences in VASP, 4 runs (118 to 123 atoms): 5,324 to 9,710 s each on 32 vCPUs (AMD EPYC, Intel Xeon).", "r²SCAN+rVV10 force constants by finite differences in VASP (5 atoms): 1,262 s on 8 vCPUs (Intel Xeon)."]}